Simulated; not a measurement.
{"formula": "VFeNiAl", "space_group": "F-43m", "property": "magnetic ground state among collinear orders", "method": {"name": "r²SCAN", "program": "dft", "known_error": "On metals of V to Ni other than oxides and halides in our tests, it told rightly whether a magnet has a net moment or is an antiferromagnet in 82 of 96, made strong magnets' net moments 14% too large on average, and gave moments to 13 of 22 that have no magnetic order. Its competing phases and elements may have used any of our builds. Put on one zero, their energies agreed within 0.13 meV per atom in nine of ten, but about one magnetic run in fifty ended in another state."}, "notes": ["The moments are spins alone, and a site's is that within a sphere whose radius is about 0.4 of its atom's shortest bond.", "The polarisation is averaged over about 0.1 eV.", "r²SCAN puts the magnetic metals Cr, Fe and Co too low in energy beside many of their compounds, so one that has been made can seem unstable, most of all where that element is among its competing phases.", "r²SCAN can give a metal moments that are too large, or that the real one lacks, and can choose the wrong order."], "caution": "Some of these results are doubtful; see the notes after them.", "structure": {"cell": {"a": 5.741}, "sites": [["V", "4a", 0, 0, 0], ["Fe", "4c", 0.25, 0.25, 0.25], ["Ni", "4d", 0.75, 0.75, 0.75], ["Al", "4b", 0.5, 0.5, 0.5]], "relaxed_in": "r²SCAN", "starting_structure": "a calculated one from the Open Quantum Materials Database"}, "values": {"magnetic_order": "ferromagnetic", "kind_of_order_is_decided_in_this_method": true, "net_moment_μB_per_formula_unit": 2.0, "magnetisation_T": 0.49, "site_moments_μB": {"V": 0.29, "Fe": 1.12, "Ni": 0.7}, "spin_polarisation_at_fermi_level_percent": 100, "whole_band_gap_of_the_insulating_spin_eV": 0.71, "list_of_orders": [{"order": "parallel spins", "energy_meV_per_magnetic_atom": 0}, {"order": "spins opposed in 2/3 of the Fe–Fe pairs at 4.06 Å and none at 5.74 Å (no moment on V, 1.9 μB on Fe and 0.1 μB on Ni)", "energy_meV_per_magnetic_atom": 17.5}, {"order": "spins opposed in half of the Fe–V pairs at 2.49 Å, 2/3 of the Fe–Fe pairs at 4.06 Å and 1/3 at 5.74 Å (1.8 μB on Fe and 0.2 μB on Ni)", "energy_meV_per_magnetic_atom": 26}, {"order": "spins opposed in all of the Fe–V pairs at 2.49 Å, 1/3 of the Fe–Fe pairs at 4.06 Å and 1/3 at 5.74 Å (0.7 μB on only half of the V, 1.8 μB on Fe and 0.3 μB on Ni)", "energy_meV_per_magnetic_atom": 33}]}, "ground_state": {"method": "r²SCAN", "program": "dft", "energy_above_hull_meV_per_atom": 61}, "notes_on_the_results": {"notes": ["By their coarse meshes of k-points, the list's energies can be several meV off.", "This is the lowest state found from 15 collinear starts. The list's distances and energies, per Fe or Ni atom, are from rougher runs with fewer k-points, on the structure relaxed from parallel spins. With the two compared states relaxed and with the full k-points, the best other state (spins opposed in half of the Fe–V pairs at 2.49 Å, 2/3 of Fe–Fe at 4.06 Å and none at 5.74 Å) lies 7.7 meV per Fe or Ni atom higher. The list leaves out further states, from +30 up.", "It is a half-metal, with its gap in the minority spin."]}}